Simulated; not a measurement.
{"formula": "SrCuSeF", "space_group": "P4/nmm", "property": "pair of antisites", "of": {"defect": "Cu and Sr on each other's sites", "charge": 0}, "method": {"name": "r²SCAN supercell, relaxed in a fixed cell", "program": "dft", "known_error": "It wasn't checked against measurement; in our tests larger cells changed it by up to 0.52 eV, and may change it by more where the two atoms aren't neighbours or leave their sites."}, "notes": ["Only the neutral defect was calculated, though in a crystal with a gap a charged one may cost less.", "The remaining notes are on the crystal's structure and ground state.", "r²SCAN puts Cu's and Ag's filled d levels too high, so such a compound's gap is typically 0.6 to 1.1 eV too narrow, and can close."], "values": {"energy_to_exchange_two_nearby_atoms_eV": null}, "structure": {"origin_choice": 2, "cell": {"a": 4.05, "c": 8.846}, "sites": [["Sr", "2c", 0.25, 0.25, 0.3392], ["Cu", "2a", 0.75, 0.25, 0], ["Se", "2c", 0.25, 0.25, 0.8318], ["F", "2b", 0.75, 0.25, 0.5]], "relaxed_in": "r²SCAN", "starting_structure": "a calculated one from the Materials Project"}, "ground_state": {"method": "r²SCAN", "program": "dft", "energy_above_hull_meV_per_atom": 0, "magnetic_order": "none"}, "notes_on_the_results": {"notes": ["Its energy isn't settled. One Cu lies 6.2 Å away, about as far as the supercell reaches, yet its bond to one Cu, which is 4.1 Å from the defect, goes from 2.86 to 3.22 Å. So the distortion may be that of the defect and its copies together, and a lone one's may differ. In a supercell of 64 atoms that repeats every 11.5 Å, the calculation gave 4.40 eV for the exchange of Cu–Sr (5.43 Å). A lone swap's energy in this crystal may be very different, so nothing here counts as a value. A learned potential (PET-OMat) gave DFT its first guess. Cu–Sr (3.62 Å) doesn't count, since on relaxing one of the two atoms goes back to its own site. But the exchange of Cu–Sr (3.62 Å) then leaves another defect, with an atom of Cu 1.4 Å from the nearest Cu site. That takes only about 1.4 eV, on the relaxation's k-points and with no further check, so the crystal may disorder more easily than its swap suggests."]}, "run_times": {"this_property": ["The learned potential PET-OMat, relaxations of a supercell with an antisite pair, 2 runs (64 atoms): 66 s (1 defect position) and 3.2 min (2 defect positions) on 16 vCPUs (AMD EPYC).", "r²SCAN relaxation in a fixed cell, 4 runs (64 atoms, 2×2×2 k-mesh): from 42 s (6 steps) to 2.4 min (30 steps) on 16 vCPUs (AMD EPYC), summing to 4.8 min.", "r²SCAN single point, 7 runs (64 atoms): from 31 s (2×2×2 k-mesh, spin-polarised) to 48 s (16 k-points) on 16 vCPUs (AMD EPYC), summing to 4.8 min.", "r²SCAN single point (8 atoms, 128 k-points): 7 s on 4 vCPUs (AMD EPYC).", "r²SCAN single point (8 atoms, 64 k-points): 6 s on 4 vCPUs (AMD EPYC).", "Together these used 3.7 vCPU-hours.", "Its runs, timed or not, include those on the perfect crystal."]}}